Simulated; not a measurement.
{"formula": "CoSbS", "space_group": "Pbca", "property": "point defect", "of": {"defect": "Cl on S's site"}, "method": {"name": "r²SCAN supercell at one k-point, searched from several starting structures in PBEsol, corrected for its size, and set against HSE06's band edges", "program": "VASP 6.6.1, with our DFT code for the band edges and the permittivity, and pydefect 0.10.1 for the correction"}, "notes": ["Charges from +1 to −1 were calculated, in a supercell of 96 atoms whose images lie 11.8 Å apart. There, at one mean-value k-point, away from Γ, VASP relaxed ten defect structures with PBEsol, and then, with r²SCAN, the best at each charge that the defect held. A relaxation stops, often at its first step in the second functional, once it is predicted to gain under 4 meV more in the first or 8 meV in the second, and that gain is counted. One that runs out of steps may have up to 50 meV left. The size correction (after Kumagai and Oba) uses a static permittivity of 25 to 29 by axis.", "Cl₂ is taken as no richer than at 1000 K and 1 bar, and all else is at 0 K.", "Only the nearest neighbours are listed, so longer bonds may be left out. HSE06 may make the gap of a non-magnetic compound of Co far too wide, as it does pyrite's by over 1 eV, so levels may lie nearer one edge or both than is given. The edges' error also passes into the formation energies of charged states, and of those with a shallow or localised carrier."], "caution": "Some of these results are doubtful; see the notes after them.", "values": {"host_band_gap_eV": 1.0, "stable_charges": [1, 0], "further_charges_may_be_stable": true, "transition_levels": [{"charges": "+1/0", "above_valence_band_eV": 0.99, "below_conduction_band_eV": 0.01, "kind": "shallow donor"}], "formation_energy_with_fermi_level_at_valence_band_top_eV": {"+1": 1.03, "0": 2.01}, "formation_energy_with_fermi_level_in_mid_gap_eV": 1.53, "growth_for_these_energies": {"favours_the_defect": "most", "chemical_potentials_from_elements_at_0_K_eV": {"Cl": -1.43, "S": -0.52}, "in_equilibrium_with": ["the phases into which the crystal would decompose, in its place", "elemental Sb", "solid Co₃S₄ from the Materials Project", "solid CoSb₃ from the Materials Project", "solid Sb₄S₅Cl₂ from the Materials Project"]}}, "structure": {"cell": {"a": 5.845, "b": 5.924, "c": 11.669}, "sites": [["Co", "8c", 0.0152, 0.1801, 0.1401], ["Sb", "8c", 0.1297, 0.1916, 0.9305], ["S", "8c", 0.1254, 0.5563, 0.1859]], "relaxed_in": "r²SCAN", "starting_structure": "a calculated one from the Materials Project"}, "ground_state": {"method": "r²SCAN", "program": "our DFT code", "energy_above_hull_meV_per_atom": 50, "magnetic_order": "none"}, "notes_on_the_results": {"notes": ["Aligned by the mean electrostatic potential, HSE06's valence-band top lies 0.30 eV below r²SCAN's, and its conduction-band bottom 0.22 eV above r²SCAN's, whose gap is 0.48 eV with the supercell's settings. These values leave out spin–orbit coupling, which hardly changes the ground state's gap. Unless it is said below, a deep level stays put while those edges move, so its depth changes by that edge's shift.", "The level (+1/0) is shallow: no deeper state of its electron was found by a search that began in PBEsol, and a hydrogen-like model with a calculated band mass of 0.59 free-electron masses binds it by roughly 0.011 eV.", "At a charge of +1, it has 3 Co at 2.34 to 2.47 Å and 1 Sb at 2.68 Å, where S had 3 Co at 2.29 to 2.38 Å and 1 Sb at 2.51 Å.", "These energies put the crystal 43 meV per atom above its competing phases of other formulas, so it is taken as level with them, which narrows the chemical potentials' range or fixes them.", "This method can miss carriers that trap themselves on low-spin Co in its oxides, so it may miss one on Co here, and a shallow level may in truth be deep. At a charge of −1 the extra electrons spread widely from each of the search's usual starting structures that settled in PBEsol, whose conduction band lies too low. So four distorted starting structures were relaxed again at a k-point where that band lies 0.10 eV higher. None gave a settled structure with those electrons localised in the gap. A DX centre isn't ruled out.", "The remaining notes are on the crystal's structure and ground state.", "The crystal lies 50 meV per atom above another structure of this formula, a measured one (COD 9004094) in space group Pbca too but with its atoms arranged differently.", "In r²SCAN, a gap as narrow as this crystal's is often half the real one, or less."], "on_the_method": {"known_error": "Twenty donors' levels were 0.15 eV from measured ones on average, but the seven deeper than 0.1 eV were 0.4 off and the worst 1.4; formation energies were 0.5 eV off for Schottky and Frenkel pairs, nearly all in halides, and a like calculation of neutral oxygen vacancies was 0.8 eV off."}}, "run_times": {"this_property": ["Our DFT code, r²SCAN single point (24 atoms, 24 k-points): 30 s on 4 vCPUs (Intel Xeon).", "Our DFT code, HSE06 single point with band energies (24 atoms, 75 k-points, bands at 8 k-points): 9.8 min on 32 vCPUs (Intel Xeon).", "Our DFT code, HSE06 single point (24 atoms, 75 k-points): 4.2 min on 32 vCPUs (Intel Xeon).", "Our DFT code, r²SCAN single point with band energies (24 atoms, 75 k-points, bands at 4 k-points): 44 s on 4 vCPUs (Intel Xeon).", "Our DFT code, r²SCAN DFPT Γ-point phonons, permittivity and Born charges with their ground state (24 atoms, 100 k-points, further k-points of its own for the field's response): 8.1 min on 16 vCPUs (Intel Xeon).", "pydefect, finite-size charge corrections, 9 runs: 2 to 3 s each on 4 vCPUs, summing to 19 s.", "Its runs, timed or not, include those on the perfect crystal, and any on an element, but not those behind its hull of competing phases."]}}